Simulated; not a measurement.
{"formula": "Sc3Hf3TaN8", "space_group": "R-3m", "property": "optical response and colour of a metal", "method": {"name": "r²SCAN", "program": "dft", "known_error": "In our tests on 21 metals, its reflectance near 633 nm missed the measured one by 4 percentage points in the median, but by 19 to 28 in copper, TiN and AuAl₂, and in an earlier test by 38 in VN."}, "notes": ["The spectrum is that of independent particles, without local fields or spin–orbit coupling. The free electrons' damping isn't calculated, but taken as 0.1 eV. The transitions between bands are smeared by 0.1 eV, and their lifetimes, which would smooth peaks and dips, are left out.", "A reflectance is a flat surface's at normal incidence, and the colour is that of its mirror reflection in daylight. They and ε are means over polarisations. The film is free-standing and has that mean ε, and the sunlight is AM1.5G. The sphere is far smaller than the wavelength, and a value for a range is a mean over photon energy. The dip is the lowest clear local minimum from 390 to 750 nm, and its place is only rough.", "The lowest plasmon is taken as the first energy at which ε₁ rises through zero with an ε₂ under 2, or under 5 if that zero is sharp. The strongest peak of energy loss can lie far higher."], "structure": {"cell": {"a": 6.332, "c": 15.565}, "sites": [["Sc", "9d", 0.5, 0, 0.5], ["Hf", "9e", 0.5, 0, 0], ["Ta", "3a", 0, 0, 0], ["N", "6c", 0, 0, 0.2514], ["N", "18h", 0.1582, 0.8418, 0.0766]], "relaxed_in": "r²SCAN", "starting_structure": "a calculated one from the Alexandria database"}, "values": {"unscreened_plasma_energy_of_free_electrons_eV": 4.77, "polarisation_of_plasmon_and_onset": "none, as they are those of the mean ε", "lowest_plasmon_eV": 1.79, "interband_onset_eV": null, "width_of_clear_window_above_plasmon_eV": 0.99, "reflectance_percent": {"450 nm": 24, "550 nm": 11, "633 nm": 3, "650 nm": 4}, "permittivity_at_633_nm": {"ε1": 1.5, "ε2": 0.79}, "dip_in_reflectance": {"wavelength_nm": 640, "reflectance_percent": 3}, "interband_ε2": {"0.5 eV": 2.6, "0.75 eV": 1.0, "1 eV": 4.6, "1.25 eV": 3.1, "1.5 eV": 1.2, "2 eV": 0.45, "3 eV": 5.6, "5 eV": 4.2}, "colour_CIELAB": {"L*": 39, "a*": -3, "b*": -27, "C*": 28}, "sunlight_absorbed_by_an_opaque_piece_percent": 54, "daylight_through_a_10_nm_film_percent": 90, "width_of_hyperbolic_range_eV": 0.0, "absorption_of_a_small_sphere_in_water_um2_per_um3": {"400 to 700 nm": 4.8, "700 to 1350 nm": 30}, "mean_interband_ε2_from_800_to_2500_nm": 2.5}, "ground_state": {"method": "r²SCAN", "program": "dft", "energy_above_hull_meV_per_atom": 44, "magnetic_order": "none"}, "notes_on_the_results": {"notes": ["With the transitions between bands, the lowest plasmon lies at 1.79 eV, where the mean ε₁ rises through zero and ε₂, with the free electrons' part, is 1.1. By axis, the lowest plasmons are: 1.78 eV across c and 1.81 eV along c.", "Up to 8 eV, the mean ε₂ of the transitions between bands has local peaks of 5.0 at 1.1 eV and 7.5 at 3.3 eV. It is already over 1 at 0.3 eV, the lowest energy that is looked at, so no onset is given. But it falls under 1 higher up. Counting only energies below 5 eV, it stays there longest from 1.58 eV, and that stretch ends at 2.78 eV. It stays under 1 from the plasmon up to 2.78 eV, which is a clear window of 0.99 eV.", "Between 0.5 and 5 eV, a small sphere of it in water absorbs with its most prominent peak at 1.54 eV, where its cross-section for each volume is 94 μm² per μm³ and ε is −3.2 + 1.7i. The sphere's plasmon needs ε₁ near −3.5 and a small ε₂."]}, "run_times": {"this_property": ["r²SCAN single point with independent-particle optics (15 atoms, 7×7×7 k-mesh, 178 bands, k·p interpolation between the k-points): 2.1 min on 4 vCPUs (AMD EPYC)."]}}